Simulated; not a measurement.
{"material": "amorphous La₀.₇B₀.₃O₁.₅ on GaAs", "family": "amorphous insulators on silicon, germanium and other cubic channels", "design": {"channel": "GaAs", "host": "La", "guest": "B", "share": 0.3, "nitrogen": 0}, "what": "one periodic stack of amorphous La₀.₇B₀.₃O₁.₅ and GaAs(001), with two interfaces", "formula": "Ga48La35As40B15O87", "method": "A stack is periodic, with two abrupt interfaces on GaAs(001), and has no native oxide, interlayer, hydrogen or fixed charge. Both of the channel's faces end in Ga. The insulator has just enough extra anions to take the electrons of the faces' cut bonds. The insulator was melted and quenched between the faces by the learned potential PET-MAD, with every mass set to 25 u, under restraints that keep the channel whole, its back bonds free of anions, the anions apart and the film unpolarised. Then r²SCAN relaxed it for up to about eight steps at one k-point, with the channel's inner planes held, and lined up the two sides by the potentials at their atoms. The insulator's edges are medians over 6 cells of the glass alone, which PET-MAD quenched and r²SCAN relaxed. They are from PBE0 with 1/ε∞ of exact exchange, in one snapshot of PET-MAD's zero-point and 300 K vibrations. The channel's edges are HSE06's at r²SCAN's lattice, with the valence edge raised as spin–orbit coupling raises r²SCAN's. The code is our DFT code, but for the channel's lattice and spin–orbit shift and the glass's ε∞, which are VASP's.", "check_against_measurements": {"summary": "This method failed its check, against internal photoemission from one group on 12 channels and photoemission from seven groups on silicon. Between channels, a change in the insulator's conduction edge over the channel's valence edge was 0.68 eV off (root mean square), where 0.5 was allowed and predicting no change gives 0.70. A change of insulator was 0.69 eV off for electrons, against 0.64, and 0.87 for holes, against 0.92. Without silica, both were about twice as far off as predicting no change. Against internal photoemission, the conduction edges of insulators other than silica lay 0.5 eV too low on silicon, on average, and 0.5 eV too high on germanium. Barriers for holes were 0.7 eV too high on average, and Al₂O₃'s and HfO₂'s on silicon 0.9 to 2.3 eV too high. Nine of the alloy channels weren't compared, SiGe among them. The channel's gap, which the barrier for electrons subtracts, is unchecked, as are the density, the permittivity and the bonds.", "properties": {}}, "caveats": ["The potential feels no long-range field, and it sets where the ions near the interface end up, and so the interface's dipole. Melting eight pairs again in r²SCAN moved their mean barriers by up to 0.7 eV, and the standard errors leave that out.", "A stack has a gap if r²SCAN gives it over 0.3 eV at its one k-point. The others are averaged in, and the mean is unsound if they are the majority.", "By our own rule, a cell is partly crystallised if its cations' strongest Bragg peak is over half a perfect crystal's. Glassy ones have 0.15 to 0.4 of it, and some lie between.", "The hybrid's gaps of these glasses can miss those of real films by about 2 eV either way. Silica's is 9.9 eV against a measured 8.9 (Afanas'ev and Stesmans, 2000)."], "against_photoemission": "This very pair wasn't compared. In the check's AlLaO₃ on GaAs, the insulator's conduction edge over the channel's valence edge is 0.48 eV above one group's measured value, and the barrier for holes is 0.13 eV below what follows from that group's gap of the insulator. This design may miss by another amount.", "this_stack": {"electron_barrier_ev": 1.753, "hole_barrier_ev": 3.017, "r2scan_gap_at_one_k_point_ev": 1.859}, "mean_of_all_stacks": {"electron_barrier_ev": 2.252, "hole_barrier_ev": 2.517, "percent_with_a_gap": 100.0}, "partly_crystallised": false, "strongest_bragg_peak_of_the_cations": 0.185, "mean_atom_of_the_channel_faces": {"bonds_to_insulator_anions": 2.062, "bonds_to_insulator_cations": 0.0, "bonds_along_the_face": 0.0, "share_with_under_four_bonds": 0.0}, "largest_force_left_ev_angstrom": 0.171, "quench_ps": 13.8, "structure_from_learned_potential": {"lattice_angstrom": [[11.336, 0.0, 0.0], [0.0, 11.336, 0.0], [0.0, 0.0, 32.333]], "sites_fractional": [["Ga", 0.9869, 0.9715, 0.4369], ["Ga", 0.2783, 0.277, 0.4397], ["Ga", 0.9824, 0.489, 0.4403], ["Ga", 0.2815, 0.787, 0.4549], ["Ga", 0.4966, 0.9924, 0.4361], ["Ga", 0.7676, 0.2683, 0.4352], ["Ga", 0.5024, 0.4924, 0.4327], ["Ga", 0.7826, 0.763, 0.4439], ["As", 0.1279, 0.3797, 0.3983], ["As", 0.3728, 0.1251, 0.3956], ["As", 0.1364, 0.8666, 0.3972], ["As", 0.3787, 0.6402, 0.3988], ["As", 0.6327, 0.3754, 0.3904], ["As", 0.8786, 0.1212, 0.3965], ["As", 0.6334, 0.869, 0.3977], ["As", 0.8781, 0.6274, 0.3951], ["Ga", 0.0034, 0.2512, 0.3523], ["Ga", 0.247, 0.9986, 0.3513], ["Ga", 0.0059, 0.7513, 0.3512], ["Ga", 0.2547, 0.5081, 0.3534], ["Ga", 0.4995, 0.2488, 0.3503], ["Ga", 0.7498, 0.0002, 0.3517], ["Ga", 0.5026, 0.7504, 0.3516], ["Ga", 0.7536, 0.5054, 0.3493], ["As", 0.125, 0.125, 0.3068], ["As", 0.375, 0.375, 0.3068], ["As", 0.125, 0.625, 0.3068], ["As", 0.375, 0.875, 0.3068], ["As", 0.625, 0.125, 0.3068], ["As", 0.875, 0.375, 0.3068], ["As", 0.625, 0.625, 0.3068], ["As", 0.875, 0.875, 0.3068], ["Ga", 0.0, 0.0, 0.263], ["Ga", 0.25, 0.25, 0.263], ["Ga", 0.0, 0.5, 0.263], ["Ga", 0.25, 0.75, 0.263], ["Ga", 0.5, 0.0, 0.263], ["Ga", 0.75, 0.25, 0.263], ["Ga", 0.5, 0.5, 0.263], ["Ga", 0.75, 0.75, 0.263], ["As", 0.125, 0.375, 0.2191], ["As", 0.375, 0.125, 0.2191], ["As", 0.125, 0.875, 0.2191], ["As", 0.375, 0.625, 0.2191], ["As", 0.625, 0.375, 0.2191], ["As", 0.875, 0.125, 0.2191], ["As", 0.625, 0.875, 0.2191], ["As", 0.875, 0.625, 0.2191], ["Ga", 0.0, 0.25, 0.1753], ["Ga", 0.25, 0.0, 0.1753], ["Ga", 0.0, 0.75, 0.1753], ["Ga", 0.25, 0.5, 0.1753], ["Ga", 0.5, 0.25, 0.1753], ["Ga", 0.75, 0.0, 0.1753], ["Ga", 0.5, 0.75, 0.1753], ["Ga", 0.75, 0.5, 0.1753], ["As", 0.125, 0.125, 0.1315], ["As", 0.375, 0.375, 0.1315], ["As", 0.125, 0.625, 0.1315], ["As", 0.375, 0.875, 0.1315], ["As", 0.625, 0.125, 0.1315], ["As", 0.875, 0.375, 0.1315], ["As", 0.625, 0.625, 0.1315], ["As", 0.875, 0.875, 0.1315], ["Ga", 0.9997, 0.0027, 0.0868], ["Ga", 0.2491, 0.2485, 0.085], ["Ga", 0.0008, 0.4995, 0.0856], ["Ga", 0.2517, 0.7493, 0.0879], ["Ga", 0.498, 0.0032, 0.086], ["Ga", 0.7515, 0.2489, 0.0871], ["Ga", 0.5016, 0.4992, 0.0874], ["Ga", 0.7488, 0.7496, 0.087], ["As", 0.1274, 0.3763, 0.039], ["As", 0.3772, 0.1293, 0.0386], ["As", 0.1297, 0.8782, 0.0442], ["As", 0.383, 0.6285, 0.0431], ["As", 0.6279, 0.3765, 0.0426], ["As", 0.8766, 0.128, 0.0405], ["As", 0.6271, 0.877, 0.0426], ["As", 0.8705, 0.626, 0.0412], ["Ga", 0.975, 0.2779, 0.9961], ["Ga", 0.275, 0.9746, 0.9987], ["Ga", 0.0175, 0.7408, 0.0026], ["Ga", 0.2431, 0.5261, 0.9995], ["Ga", 0.5239, 0.2433, 0.9959], ["Ga", 0.7327, 0.0171, 0.9982], ["Ga", 0.4904, 0.7691, 0.9981], ["Ga", 0.7649, 0.4807, 0.9967], ["O", 0.7705, 0.7815, 0.5967], ["O", 0.3608, 0.0435, 0.9095], ["B", 0.0094, 0.2624, 0.9091], ["O", 0.206, 0.9497, 0.7372], ["La", 0.7238, 0.2343, 0.7218], ["B", 0.266, 0.0321, 0.7141], ["O", 0.1565, 0.8529, 0.4912], ["O", 0.2932, 0.5171, 0.9446], ["O", 0.8328, 0.5013, 0.8177], ["O", 0.2048, 0.0174, 0.5346], ["B", 0.5932, 0.1863, 0.4955], ["La", 0.9853, 0.8958, 0.737], ["La", 0.6125, 0.6034, 0.8157], ["O", 0.3155, 0.1287, 0.595], ["O", 0.1076, 0.3847, 0.7489], ["La", 0.1046, 0.5827, 0.915], ["O", 0.7867, 0.0768, 0.6005], ["La", 0.4946, 0.5089, 0.9245], ["La", 0.5893, 0.8338, 0.6178], ["La", 0.4151, 0.3958, 0.5239], ["O", 0.1913, 0.6681, 0.7484], ["La", 0.541, 0.2894, 0.8157], ["O", 0.9003, 0.5987, 0.896], ["B", 0.5639, 0.7627, 0.7274], ["B", 0.3554, 0.7416, 0.5878], ["La", 0.0862, 0.3435, 0.8229], ["O", 0.7846, 0.9572, 0.9486], ["La", 0.8514, 0.1246, 0.8161], ["O", 0.6874, 0.2159, 0.862], ["O", 0.5707, 0.0775, 0.4784], ["O", 0.6468, 0.4345, 0.5689], ["O", 0.1353, 0.4183, 0.5626], ["La", 0.5632, 0.1111, 0.9079], ["La", 0.9504, 0.7283, 0.632], ["O", 0.3092, 0.6716, 0.4962], ["O", 0.5165, 0.2206, 0.5265], ["O", 0.7401, 0.7499, 0.8475], ["O", 0.885, 0.0915, 0.7316], ["B", 0.1425, 0.9678, 0.503], ["O", 0.9352, 0.7136, 0.7617], ["O", 0.9689, 0.7909, 0.951], ["O", 0.1236, 0.5484, 0.8341], ["O", 0.8922, 0.3605, 0.6956], ["La", 0.0359, 0.219, 0.7132], ["O", 0.0878, 0.8704, 0.8151], ["O", 0.8176, 0.6054, 0.684], ["La", 0.2409, 0.0749, 0.8085], ["La", 0.7991, 0.4125, 0.8951], ["B", 0.6835, 0.1158, 0.6219], ["O", 0.1889, 0.0129, 0.9512], ["O", 0.7022, 0.5325, 0.9463], ["O", 0.825, 0.8145, 0.6906], ["O", 0.375, 0.8652, 0.9755], ["La", 0.4112, 0.1903, 0.6531], ["B", 0.5717, 0.433, 0.6028], ["O", 0.5456, 0.7198, 0.9464], ["La", 0.9857, 0.9891, 0.9243], ["O", 0.3563, 0.8639, 0.5937], ["La", 0.8244, 0.386, 0.6297], ["O", 0.9479, 0.208, 0.8774], ["O", 0.2535, 0.6787, 0.5934], ["O", 0.5114, 0.7794, 0.6903], ["B", 0.0162, 0.4434, 0.5684], ["O", 0.0615, 0.0417, 0.4833], ["O", 0.2469, 0.3109, 0.6698], ["O", 0.1051, 0.6039, 0.6678], ["O", 0.4077, 0.8911, 0.471], ["O", 0.8734, 0.8927, 0.8704], ["La", 0.5203, 0.727, 0.5077], ["O", 0.9381, 0.1972, 0.6349], ["O", 0.0795, 0.8635, 0.6662], ["O", 0.3627, 0.5531, 0.6851], ["O", 0.6878, 0.2144, 0.6458], ["O", 0.7345, 0.705, 0.4954], ["O", 0.1644, 0.0611, 0.8811], ["O", 0.8662, 0.3164, 0.7847], ["O", 0.4495, 0.115, 0.826], ["O", 0.4533, 0.4012, 0.6002], ["B", 0.178, 0.8387, 0.8408], ["O", 0.8683, 0.3792, 0.4583], ["O", 0.9892, 0.5598, 0.4914], ["La", 0.09, 0.2151, 0.5323], ["O", 0.6756, 0.7015, 0.7279], ["O", 0.6867, 0.2562, 0.4855], ["O", 0.1604, 0.7647, 0.8746], ["O", 0.0193, 0.2032, 0.9463], ["O", 0.7675, 0.9279, 0.808], ["O", 0.6088, 0.4538, 0.8639], ["O", 0.0575, 0.1542, 0.79], ["B", 0.9061, 0.1188, 0.6058], ["La", 0.0048, 0.549, 0.7258], ["La", 0.2994, 0.6358, 0.8079], ["O", 0.1165, 0.6221, 0.9849], ["La", 0.8247, 0.8884, 0.5414], ["O", 0.8785, 0.8804, 0.4657], ["O", 0.6191, 0.1186, 0.9781], ["O", 0.2504, 0.2599, 0.4962], ["La", 0.2618, 0.7508, 0.6936], ["O", 0.0458, 0.3756, 0.9014], ["O", 0.4627, 0.6887, 0.5789], ["B", 0.7768, 0.7091, 0.7008], ["O", 0.0103, 0.8162, 0.5685], ["O", 0.6241, 0.4602, 0.6404], ["O", 0.5033, 0.3037, 0.9432], ["O", 0.2801, 0.2977, 0.8083], ["La", 0.4039, 0.8255, 0.9008], ["O", 0.5633, 0.9246, 0.8732], ["O", 0.2988, 0.0098, 0.6736], ["La", 0.7725, 0.487, 0.5121], ["La", 0.1705, 0.9747, 0.6102], ["La", 0.3135, 0.3604, 0.7405], ["La", 0.2445, 0.4825, 0.6321], ["La", 0.9634, 0.689, 0.8311], ["O", 0.5114, 0.3106, 0.7129], ["O", 0.2926, 0.1399, 0.732], ["O", 0.5809, 0.0526, 0.6176], ["La", 0.1185, 0.6721, 0.5312], ["O", 0.2962, 0.8629, 0.8306], ["O", 0.9843, 0.0726, 0.5776], ["O", 0.4473, 0.5093, 0.777], ["O", 0.8664, 0.376, 0.9707], ["O", 0.6569, 0.1428, 0.779], ["La", 0.5509, 0.5134, 0.7052], ["O", 0.9797, 0.5448, 0.5879], ["O", 0.5134, 0.7771, 0.7654], ["La", 0.7707, 0.7458, 0.9281], ["O", 0.5595, 0.5205, 0.4875], ["O", 0.5918, 0.89, 0.5464], ["O", 0.9305, 0.3612, 0.5575], ["O", 0.3989, 0.38, 0.452], ["B", 0.7879, 0.8614, 0.8425], ["La", 0.5575, 0.9626, 0.8039], ["B", 0.2417, 0.0454, 0.9133], ["O", 0.4473, 0.6476, 0.861], ["La", 0.4284, 0.0319, 0.5436], ["B", 0.7976, 0.4147, 0.7907], ["O", 0.6897, 0.4225, 0.7703]]}, "structure_after_r2scan": {"lattice_angstrom": [[11.336, 0.0, 0.0], [0.0, 11.336, 0.0], [0.0, 0.0, 32.333]], "sites_fractional": [["Ga", 0.9829, 0.9745, 0.4389], ["Ga", 0.2792, 0.2668, 0.4449], ["Ga", 0.9726, 0.4823, 0.4397], ["Ga", 0.2715, 0.7801, 0.454], ["Ga", 0.4899, 0.9827, 0.4365], ["Ga", 0.7546, 0.2701, 0.4359], ["Ga", 0.4953, 0.4894, 0.4334], ["Ga", 0.778, 0.7644, 0.4423], ["As", 0.1262, 0.3718, 0.4015], ["As", 0.3722, 0.123, 0.3967], ["As", 0.1314, 0.8704, 0.3969], ["As", 0.374, 0.6381, 0.399], ["As", 0.6257, 0.3766, 0.3896], ["As", 0.8742, 0.1244, 0.3983], ["As", 0.6293, 0.8669, 0.3967], ["As", 0.8772, 0.6272, 0.3946], ["Ga", 0.0019, 0.2494, 0.3533], ["Ga", 0.2465, 0.9988, 0.3514], ["Ga", 0.0051, 0.7519, 0.351], ["Ga", 0.2504, 0.5031, 0.3545], ["Ga", 0.497, 0.2463, 0.3504], ["Ga", 0.7497, 0.0007, 0.3523], ["Ga", 0.4997, 0.7478, 0.3513], ["Ga", 0.7523, 0.5047, 0.3494], ["As", 0.125, 0.125, 0.3068], ["As", 0.375, 0.375, 0.3068], ["As", 0.125, 0.625, 0.3068], ["As", 0.375, 0.875, 0.3068], ["As", 0.625, 0.125, 0.3068], ["As", 0.875, 0.375, 0.3068], ["As", 0.625, 0.625, 0.3068], ["As", 0.875, 0.875, 0.3068], ["Ga", 0.0, 0.0, 0.263], ["Ga", 0.25, 0.25, 0.263], ["Ga", 0.0, 0.5, 0.263], ["Ga", 0.25, 0.75, 0.263], ["Ga", 0.5, 0.0, 0.263], ["Ga", 0.75, 0.25, 0.263], ["Ga", 0.5, 0.5, 0.263], ["Ga", 0.75, 0.75, 0.263], ["As", 0.125, 0.375, 0.2191], ["As", 0.375, 0.125, 0.2191], ["As", 0.125, 0.875, 0.2191], ["As", 0.375, 0.625, 0.2191], ["As", 0.625, 0.375, 0.2191], ["As", 0.875, 0.125, 0.2191], ["As", 0.625, 0.875, 0.2191], ["As", 0.875, 0.625, 0.2191], ["Ga", 0.0, 0.25, 0.1753], ["Ga", 0.25, 0.0, 0.1753], ["Ga", 0.0, 0.75, 0.1753], ["Ga", 0.25, 0.5, 0.1753], ["Ga", 0.5, 0.25, 0.1753], ["Ga", 0.75, 0.0, 0.1753], ["Ga", 0.5, 0.75, 0.1753], ["Ga", 0.75, 0.5, 0.1753], ["As", 0.125, 0.125, 0.1315], ["As", 0.375, 0.375, 0.1315], ["As", 0.125, 0.625, 0.1315], ["As", 0.375, 0.875, 0.1315], ["As", 0.625, 0.125, 0.1315], ["As", 0.875, 0.375, 0.1315], ["As", 0.625, 0.625, 0.1315], ["As", 0.875, 0.875, 0.1315], ["Ga", 0.9986, 0.0027, 0.0869], ["Ga", 0.2488, 0.2486, 0.0847], ["Ga", 0.0013, 0.4994, 0.0851], ["Ga", 0.2501, 0.7496, 0.0875], ["Ga", 0.4968, 0.004, 0.0862], ["Ga", 0.7512, 0.249, 0.0874], ["Ga", 0.5011, 0.4986, 0.0878], ["Ga", 0.7485, 0.75, 0.0871], ["As", 0.1261, 0.3745, 0.0386], ["As", 0.3765, 0.1284, 0.0385], ["As", 0.1254, 0.8772, 0.044], ["As", 0.3811, 0.6257, 0.0438], ["As", 0.6267, 0.3753, 0.0434], ["As", 0.8744, 0.1272, 0.0414], ["As", 0.626, 0.878, 0.0437], ["As", 0.8697, 0.6267, 0.0413], ["Ga", 0.9721, 0.2743, 0.9963], ["Ga", 0.2707, 0.9739, 0.9992], ["Ga", 0.0151, 0.7399, 0.0009], ["Ga", 0.2418, 0.5244, 0.9991], ["Ga", 0.5262, 0.241, 0.9962], ["Ga", 0.732, 0.0164, 0.9985], ["Ga", 0.489, 0.7676, 0.0005], ["Ga", 0.7631, 0.4806, 0.9979], ["O", 0.7525, 0.7488, 0.5913], ["O", 0.3575, 0.0437, 0.9146], ["B", 0.9976, 0.2573, 0.9095], ["O", 0.1557, 0.9269, 0.7359], ["La", 0.7032, 0.2232, 0.7205], ["B", 0.2199, 0.0034, 0.7119], ["O", 0.1352, 0.8327, 0.4879], ["O", 0.2911, 0.5164, 0.9444], ["O", 0.8312, 0.5099, 0.8042], ["O", 0.2003, 0.9766, 0.5365], ["B", 0.5952, 0.1599, 0.4987], ["La", 0.9341, 0.8922, 0.7238], ["La", 0.6046, 0.598, 0.814], ["O", 0.2676, 0.1305, 0.5951], ["O", 0.0771, 0.377, 0.7502], ["La", 0.0974, 0.5842, 0.9153], ["O", 0.7649, 0.043, 0.6022], ["La", 0.492, 0.5105, 0.924], ["La", 0.5808, 0.8182, 0.6196], ["La", 0.4542, 0.3656, 0.5244], ["O", 0.1955, 0.6122, 0.7487], ["La", 0.5141, 0.2846, 0.8092], ["O", 0.891, 0.5945, 0.8917], ["B", 0.5262, 0.7545, 0.7289], ["B", 0.3471, 0.7395, 0.5919], ["La", 0.0749, 0.3437, 0.8237], ["O", 0.7942, 0.9474, 0.9524], ["La", 0.8284, 0.1196, 0.8168], ["O", 0.6707, 0.2088, 0.858], ["O", 0.5695, 0.055, 0.4801], ["O", 0.6369, 0.4199, 0.5674], ["O", 0.1224, 0.4345, 0.5644], ["La", 0.5509, 0.1192, 0.9064], ["La", 0.9164, 0.6889, 0.6284], ["O", 0.3024, 0.6693, 0.4969], ["O", 0.5372, 0.1822, 0.5358], ["O", 0.7325, 0.7467, 0.8467], ["O", 0.8603, 0.0887, 0.7333], ["B", 0.1327, 0.9452, 0.5032], ["O", 0.9352, 0.7174, 0.7557], ["O", 0.972, 0.7786, 0.947], ["O", 0.1148, 0.5559, 0.8376], ["O", 0.8764, 0.3469, 0.6908], ["La", 0.0222, 0.2076, 0.7169], ["O", 0.0889, 0.86, 0.8298], ["O", 0.7767, 0.5958, 0.6901], ["La", 0.2184, 0.0664, 0.8076], ["La", 0.7937, 0.4106, 0.8963], ["B", 0.6625, 0.0885, 0.6231], ["O", 0.181, 0.0097, 0.9521], ["O", 0.7011, 0.5322, 0.9475], ["O", 0.7656, 0.8052, 0.684], ["O", 0.3707, 0.8611, 0.9787], ["La", 0.3622, 0.1669, 0.6585], ["B", 0.5665, 0.4189, 0.6029], ["O", 0.5457, 0.7188, 0.9489], ["La", 0.9829, 0.9848, 0.9213], ["O", 0.3609, 0.8606, 0.5958], ["La", 0.8155, 0.3363, 0.6237], ["O", 0.9336, 0.2032, 0.8784], ["O", 0.2369, 0.6941, 0.6015], ["O", 0.4818, 0.7627, 0.6903], ["B", 0.0012, 0.4212, 0.5676], ["O", 0.062, 0.0328, 0.4865], ["O", 0.2264, 0.3116, 0.6703], ["O", 0.0845, 0.5759, 0.6657], ["O", 0.3974, 0.8846, 0.4714], ["O", 0.8543, 0.9024, 0.8682], ["La", 0.5084, 0.7167, 0.5087], ["O", 0.9245, 0.15, 0.6376], ["O", 0.0345, 0.8324, 0.6623], ["O", 0.3519, 0.5418, 0.6835], ["O", 0.6724, 0.1884, 0.6459], ["O", 0.7304, 0.7053, 0.4942], ["O", 0.1654, 0.0669, 0.8823], ["O", 0.8429, 0.3079, 0.784], ["O", 0.4241, 0.1125, 0.8255], ["O", 0.4461, 0.3955, 0.6001], ["B", 0.19, 0.8346, 0.85], ["O", 0.848, 0.3867, 0.4588], ["O", 0.9806, 0.5558, 0.4907], ["La", 0.1238, 0.1851, 0.5457], ["O", 0.6413, 0.6998, 0.7331], ["O", 0.6649, 0.2479, 0.4839], ["O", 0.1955, 0.7611, 0.8842], ["O", 0.0105, 0.197, 0.9465], ["O", 0.7475, 0.9213, 0.805], ["O", 0.611, 0.455, 0.8639], ["O", 0.0394, 0.1517, 0.7932], ["B", 0.8892, 0.0761, 0.6075], ["La", 0.9699, 0.5307, 0.7237], ["La", 0.2957, 0.6412, 0.8114], ["O", 0.1141, 0.619, 0.9863], ["La", 0.8153, 0.8739, 0.5406], ["O", 0.8693, 0.8836, 0.4652], ["O", 0.6214, 0.1184, 0.9767], ["O", 0.2754, 0.2286, 0.5012], ["La", 0.233, 0.723, 0.6948], ["O", 0.0329, 0.3714, 0.9022], ["O", 0.444, 0.6735, 0.5812], ["B", 0.7327, 0.702, 0.702], ["O", 0.9989, 0.7818, 0.5693], ["O", 0.6241, 0.436, 0.6398], ["O", 0.5025, 0.3082, 0.9448], ["O", 0.2636, 0.3026, 0.8053], ["La", 0.4041, 0.8251, 0.9046], ["O", 0.5597, 0.9289, 0.8748], ["O", 0.2573, 0.9741, 0.6724], ["La", 0.7754, 0.5032, 0.5138], ["La", 0.1438, 0.9184, 0.6082], ["La", 0.2836, 0.3963, 0.7388], ["La", 0.2451, 0.4728, 0.628], ["La", 0.9522, 0.6884, 0.8264], ["O", 0.4805, 0.3055, 0.7157], ["O", 0.2465, 0.1155, 0.7264], ["O", 0.5574, 0.0299, 0.6203], ["La", 0.117, 0.6501, 0.5304], ["O", 0.3003, 0.8665, 0.833], ["O", 0.9626, 0.0282, 0.5785], ["O", 0.4383, 0.5086, 0.779], ["O", 0.8625, 0.3737, 0.9723], ["O", 0.6268, 0.1333, 0.7757], ["La", 0.5453, 0.4988, 0.7031], ["O", 0.9268, 0.5121, 0.5805], ["O", 0.471, 0.7767, 0.7656], ["La", 0.7656, 0.7447, 0.9262], ["O", 0.5633, 0.5181, 0.4869], ["O", 0.5794, 0.875, 0.5471], ["O", 0.9483, 0.3136, 0.5612], ["O", 0.3911, 0.3811, 0.4549], ["B", 0.7721, 0.8609, 0.8405], ["La", 0.5337, 0.9563, 0.8055], ["B", 0.2379, 0.0463, 0.9154], ["O", 0.4476, 0.6466, 0.8626], ["La", 0.4196, 0.0114, 0.5443], ["B", 0.7833, 0.4123, 0.7855], ["O", 0.6726, 0.4183, 0.7666]]}, "definitions": "The barrier for holes is the channel's valence edge less the insulator's, and that for electrons is the insulator's conduction edge less the channel's. By our own rule, the glass's valence edge passes over one filled level for every 20 anions, which in oxides usually puts it 0.2 to 0.7 eV under the highest, and with nitrogen can put it further. Its conduction edge passes over up to as many empty levels that are spread over fewer than ten atoms.", "run_times": ["r²SCAN and HSE06 on the channel's crystal in our DFT code (8 atoms): 46 s on 16 vCPUs (Intel Xeon).", "melt, quench and vibrations of the glass with PET-MAD, 6 runs (100 atoms): 1,218 to 2,133 s each on 4 vCPUs (AMD EPYC, Intel Xeon).", "r²SCAN relaxation of the glass in our DFT code, 6 runs (100 atoms): 133 to 934 s each on 16 vCPUs (AMD EPYC, Intel Xeon).", "levels of the glass in our DFT code, once with HSE06 and twice with dielectric-dependent PBE0, 6 runs (100 atoms): 219 to 405 s each on 16 vCPUs (AMD EPYC, Intel Xeon).", "melt and quench of the insulator on the channel with PET-MAD, 10 runs (225 atoms): 486 to 1,730 s each on 16 vCPUs (AMD EPYC, Intel Xeon).", "r²SCAN relaxation of the stack in our DFT code, 10 runs (225 atoms): 354 to 551 s each on 16 vCPUs (AMD EPYC)."]}